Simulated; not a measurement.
{"formula": "ZnBeO2", "space_group": "I-42d", "property": "Bader charges", "method": {"name": "r²SCAN, with Bader's analysis of the density", "program": "our DFT code", "known_error": "In our tests on over 100 crystals, our DFT code's and VASP's mean charges of an element differed by 0.01 e in the median, and by about 0.3 e at most, in perchlorates, where our DFT code's match a calculation with all the electrons."}, "notes": ["A Bader charge is not an oxidation state: in a salt it's usually smaller, and in an alloy it also counts how the atoms share the space.", "Our own script averages the atoms' charges, and gives any maximum of the density on a bond between two like atoms of a non-metal or metalloid to those atoms.", "The remaining notes are on the crystal's structure and ground state.", "The gap in r²SCAN is typically 20 to 30% too narrow, by our tests."], "values": {"mean_charges_e": {"Zn": 1.27, "Be": 1.76, "O": -1.51}, "mean_basin_volumes_Å3": {"Zn": 9.7, "Be": 1.4, "O": 12.4}}, "structure": {"cell": {"a": 4.256, "c": 7.915}, "sites": [["Zn", "4a", 0, 0, 0], ["Be", "4b", 0, 0, 0.5], ["O", "8d", 0.312, 0.25, 0.125]], "relaxed_in": "r²SCAN", "starting_structure": "a calculated one from the Materials Project"}, "ground_state": {"method": "r²SCAN", "program": "our DFT code", "energy_above_hull_meV_per_atom": 43, "magnetic_order": "none"}, "run_times": {"this_property": ["Our DFT code, r²SCAN single point with Bader charges (8 atoms, 600 k-points): 10 s on 4 vCPUs (AMD EPYC)."]}}